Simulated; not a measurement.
{"formula": "Zr3PdZn2", "space_group": "P4mm", "property": "orbital make-up of the electronic states", "method": {"name": "r²SCAN, with Löwdin's projections of the states", "program": "our DFT code", "known_error": "In our tests on 61 crystals, our DFT code and VASP agreed within 0.05 eV on a centre and 1 point on a share nine times in ten, but another choice of orbitals often changes a share by 10 to 60% of itself, and typically moves a centre by 0.1 eV, or by 0.3 for an early metal's d and 0.7 for a metal's p."}, "notes": ["Our DFT code projects the states on free atoms' orbitals, made orthogonal by Löwdin's method, and our own script averages over energy, so counts and shares are approximate.", "A shell's centre is the mean energy of the middle 80% of its filled states, over all its element's atoms, and its marks are the means around their 10% and 90% points. Its count includes its share of the bonds, so a formally empty shell has one too.", "In our tests against measurement (in arXiv:1505.05245 and arXiv:2007.11150), r²SCAN put the d states of Zn and Cd 1.6 to 3.2 eV too high.", "Energies are from the Fermi level, and states are counted down to −12 eV, or −17 for Zr 4d and Zn 3d. A shell may have gaps between its marks, so its centre is a mean and needn't be a level. Weight in a distant band can pull a mark far out, and the centre too.", "Densities of states are of both spins, and are converged to about 5%, except beside narrow peaks and in dips. Those at the Fermi level are averaged over about 0.1 eV, so beside a steep edge they take in its tail.", "The rest of the states lies in shells that aren't named, such as most elements' outer s, or in no orbital, as between the atoms. Most metals' empty p shells aren't projected on, so their neighbours' counts and shares take in part of that weight."], "structure": {"cell": {"a": 3.365, "c": 9.876}, "sites": [["Zr", "1a", 0, 0, 0], ["Zr", "1a", 0, 0, 0.3354], ["Zr", "1b", 0.5, 0.5, 0.5411], ["Pd", "1b", 0.5, 0.5, 0.8425], ["Zn", "1a", 0, 0, 0.7085], ["Zn", "1b", 0.5, 0.5, 0.1655]], "relaxed_in": "r²SCAN", "starting_structure": "a calculated one from the Open Quantum Materials Database"}, "values": {"filled_shells": {"Zr 4d": {"electrons_per_atom": 3.2, "centre_eV": -1.66, "lower_mark_eV": -4.5, "upper_mark_eV": -0.3}, "Pd 4d": {"electrons_per_atom": 9.3, "centre_eV": -3.58, "lower_mark_eV": -4.7, "upper_mark_eV": -2.3}, "Zn 3d": {"electrons_per_atom": 9.9, "centre_eV": -7.33, "lower_mark_eV": -7.6, "upper_mark_eV": -7.0}}, "states_at_the_fermi_level_per_eV_per_atom": 0.69, "mean_states_per_eV_per_atom_in_ranges_from_the_fermi_level": {"−1.5 to 0 eV": 0.8, "−0.3 to 0 eV": 0.9, "0 to 0.3 eV": 0.43, "0 to 1.5 eV": 0.77}, "shares_at_the_fermi_level_percent": {"Zr 4d": 70, "Pd 4d": 5, "Zn 3d": 1, "the rest": 24}, "states_at_the_fermi_level_per_eV_per_atom_of_its_element": {"Zr 4d": 0.98, "Pd 4d": 0.2, "Zn 3d": 0.014}}, "ground_state": {"method": "r²SCAN", "program": "our DFT code", "energy_above_hull_meV_per_atom": 54, "magnetic_order": "none"}, "notes_on_the_results": {"notes": ["Within 1.5 eV of the Fermi level the density of states, per eV and atom and averaged over about 0.1 eV, is highest (1.34) at +1.25 eV. Within 1.5 eV of the Fermi level it is lowest (0.34) at +0.35 eV."]}, "run_times": {"this_property": ["Our DFT code, r²SCAN single point with density of states (6 atoms, 484 k-points, 2,800-point k-mesh for the density of states): 1.7 min on 4 vCPUs (Intel Xeon)."]}}